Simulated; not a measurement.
{"series": "A free film of a compound in the phase tetragonal (P4₂/nmc) with (112) faces, 8 layers of cations thick, at its crystal's own lattice, with 1 × (O replaced by NH) on each face of the cell", "what_changes": "the compound", "about": "These values are gathered from the members' own records, and the series may have further members that aren't given here. A pair of members is compared in the methods that have both. The methods disagree on it if two put it in opposite orders, each by more than any stated margin, and it's otherwise too close to tell if one is within that margin. Signs are counted likewise. A percentage is null where the mean size is within the margin. Agreement between methods doesn't show that they're right.", "quantities": [{"quantity": "the mean surface energy of its two faces, against free NH3 and H2O at 0 K, in J/m²", "methods_and_checks": ["Single points, in VASP unless another code is named, on r²SCAN+rVV10 structures that the learned potential PET-MAD searched, at 0 K with static nuclei. One-shot HSE06 is HSE06's energy and levels on r²SCAN+rVV10's orbitals, without self-consistency. It hasn't been checked against measurements. A search with twice the effort, from another seed, found a lower form, by over 0.02 J/m², in 3 of 34 films with an ending or moved ions that keep their phase. The largest gain was 0.09 J/m², or 8% of their mean surface energy. The records give the forms so found, but a film with no such start may have missed as much."], "members": [{"member": "HfO2", "note": "A film that we count as having left this phase is 0.14 J/m² lower in r²SCAN+rVV10. Any faces with which it leaves its phase are passed over, so its faces needn't be those that it has at other thicknesses. The bare film that its change counts from is only metastable, 0.30 J/m² over one that has left the phase, in r²SCAN+rVV10.", "r²SCAN+rVV10": 2.413, "r²SCAN": 2.163, "PBEsol": 1.964, "LDA": 2.223, "one-shot HSE06": 1.961, "HSE06": 1.955}, {"member": "ZrO2", "note": "The bare film that its change counts from is only metastable, 0.11 J/m² over one that has left the phase, in r²SCAN+rVV10.", "r²SCAN+rVV10": 2.305, "r²SCAN": 2.076, "PBEsol": 1.9, "LDA": 2.16, "one-shot HSE06": 1.911, "HSE06": 1.912}, {"member": "Hf0.5Zr0.5O2", "note": "A film that we count as having left this phase is 0.07 J/m² lower in r²SCAN+rVV10.", "r²SCAN+rVV10": 2.337, "r²SCAN": 2.096, "PBEsol": 1.918, "LDA": 2.184, "one-shot HSE06": 1.914, "HSE06": 1.912}], "agreement": {"margin": 0.02, "all methods": {"on_each_member's_sign": {"agree": 3, "disagree": 0}, "on_each_pair's_order": {"agree": 2, "disagree": 0, "too_close_to_tell": 1}}, "r²SCAN against r²SCAN+rVV10": {"on_each_member's_sign": {"agree": 3, "disagree": 0}, "on_each_pair's_order": {"agree": 2, "disagree": 0, "too_close_to_tell": 1}, "mean_difference": -0.24, "mean_absolute_difference_as_percent_of_the_mean_size": 10.2, "mean_absolute_difference_in_changes_between_members_as_percent_of_their_mean_size": 19.4}, "PBEsol against r²SCAN+rVV10": {"on_each_member's_sign": {"agree": 3, "disagree": 0}, "on_each_pair's_order": {"agree": 2, "disagree": 0, "too_close_to_tell": 1}, "mean_difference": -0.424, "mean_absolute_difference_as_percent_of_the_mean_size": 18.0, "mean_absolute_difference_in_changes_between_members_as_percent_of_their_mean_size": 40.7}, "LDA against r²SCAN+rVV10": {"on_each_member's_sign": {"agree": 3, "disagree": 0}, "on_each_pair's_order": {"agree": 3, "disagree": 0}, "mean_difference": -0.163, "mean_absolute_difference_as_percent_of_the_mean_size": 6.9, "mean_absolute_difference_in_changes_between_members_as_percent_of_their_mean_size": 41.7}, "one-shot HSE06 against r²SCAN+rVV10": {"on_each_member's_sign": {"agree": 3, "disagree": 0}, "on_each_pair's_order": {"agree": 2, "disagree": 0, "too_close_to_tell": 1}, "mean_difference": -0.423, "mean_absolute_difference_as_percent_of_the_mean_size": 18.0, "mean_absolute_difference_in_changes_between_members_as_percent_of_their_mean_size": 53.7}, "HSE06 against r²SCAN+rVV10": {"on_each_member's_sign": {"agree": 3, "disagree": 0}, "on_each_pair's_order": {"agree": 2, "disagree": 0, "too_close_to_tell": 1}, "mean_difference": -0.425, "mean_absolute_difference_as_percent_of_the_mean_size": 18.1, "mean_absolute_difference_in_changes_between_members_as_percent_of_their_mean_size": 60.2}}}, {"quantity": "the film's energy over the compound's usual crystal, against free NH3 and H2O at 0 K, in meV per cation", "methods_and_checks": ["Single points, in VASP unless another code is named, on r²SCAN+rVV10 structures that the learned potential PET-MAD searched, at 0 K with static nuclei. One-shot HSE06 is HSE06's energy and levels on r²SCAN+rVV10's orbitals, without self-consistency. It hasn't been checked against measurements. A search with twice the effort, from another seed, found a lower form, by over 0.02 J/m², in 3 of 34 films with an ending or moved ions that keep their phase. The largest gain was 0.09 J/m², or 8% of their mean surface energy. The records give the forms so found, but a film with no such start may have missed as much."], "members": [{"member": "HfO2", "note": "A film that we count as having left this phase is 0.14 J/m² lower in r²SCAN+rVV10. Any faces with which it leaves its phase are passed over, so its faces needn't be those that it has at other thicknesses. The bare film that its change counts from is only metastable, 0.30 J/m² over one that has left the phase, in r²SCAN+rVV10.", "r²SCAN+rVV10": 812.4, "r²SCAN": 761.3, "PBEsol": 692.1, "LDA": 745.2, "one-shot HSE06": 711.7, "HSE06": 709.3}, {"member": "ZrO2", "note": "The bare film that its change counts from is only metastable, 0.11 J/m² over one that has left the phase, in r²SCAN+rVV10.", "r²SCAN+rVV10": 726.1, "r²SCAN": 678.7, "PBEsol": 627.0, "LDA": 678.0, "one-shot HSE06": 648.1, "HSE06": 647.1}, {"member": "Hf0.5Zr0.5O2", "note": "A film that we count as having left this phase is 0.07 J/m² lower in r²SCAN+rVV10.", "r²SCAN+rVV10": 763.6, "r²SCAN": 713.6, "PBEsol": 655.5, "LDA": 709.6, "one-shot HSE06": 673.5, "HSE06": 671.9}], "agreement": {"margin": 3.0, "all methods": {"on_each_member's_sign": {"agree": 3, "disagree": 0}, "on_each_pair's_order": {"agree": 3, "disagree": 0}}, "r²SCAN against r²SCAN+rVV10": {"on_each_member's_sign": {"agree": 3, "disagree": 0}, "on_each_pair's_order": {"agree": 3, "disagree": 0}, "mean_difference": -49.5, "mean_absolute_difference_as_percent_of_the_mean_size": 6.5, "mean_absolute_difference_in_changes_between_members_as_percent_of_their_mean_size": 4.3}, "PBEsol against r²SCAN+rVV10": {"on_each_member's_sign": {"agree": 3, "disagree": 0}, "on_each_pair's_order": {"agree": 3, "disagree": 0}, "mean_difference": -109.0, "mean_absolute_difference_as_percent_of_the_mean_size": 14.2, "mean_absolute_difference_in_changes_between_members_as_percent_of_their_mean_size": 24.6}, "LDA against r²SCAN+rVV10": {"on_each_member's_sign": {"agree": 3, "disagree": 0}, "on_each_pair's_order": {"agree": 3, "disagree": 0}, "mean_difference": -56.4, "mean_absolute_difference_as_percent_of_the_mean_size": 7.4, "mean_absolute_difference_in_changes_between_members_as_percent_of_their_mean_size": 22.1}, "one-shot HSE06 against r²SCAN+rVV10": {"on_each_member's_sign": {"agree": 3, "disagree": 0}, "on_each_pair's_order": {"agree": 3, "disagree": 0}, "mean_difference": -89.6, "mean_absolute_difference_as_percent_of_the_mean_size": 11.7, "mean_absolute_difference_in_changes_between_members_as_percent_of_their_mean_size": 26.3}, "HSE06 against r²SCAN+rVV10": {"on_each_member's_sign": {"agree": 3, "disagree": 0}, "on_each_pair's_order": {"agree": 3, "disagree": 0}, "mean_difference": -91.3, "mean_absolute_difference_as_percent_of_the_mean_size": 11.9, "mean_absolute_difference_in_changes_between_members_as_percent_of_their_mean_size": 27.9}}}, {"quantity": "the film's gap, in eV", "methods_and_checks": ["Single points, in VASP unless another code is named, on r²SCAN+rVV10 structures that the learned potential PET-MAD searched, at 0 K with static nuclei. One-shot HSE06 is HSE06's energy and levels on r²SCAN+rVV10's orbitals, without self-consistency. The crystals' ionisation energies in HSE06, one-shot or self-consistent, against 9 from photoemission on oxides and GaN: 7% off on average (our mark is 10%), and 3 are too large in size; the changes between them are 71% off (mark 50%), and 24 of 27 go the right way. This missed our marks. A search with twice the effort, from another seed, found a lower form, by over 0.02 J/m², in 3 of 34 films with an ending or moved ions that keep their phase. The largest gain was 0.09 J/m², or 8% of their mean surface energy. The records give the forms so found, but a film with no such start may have missed as much. With hydrogen on the faces, the levels depend on which of several nearly tied arrangements is lowest. In 33 of our first 94 watered films with several forms, those within 0.1 eV of each other differed by over 0.5 eV in the vacuum's step, and by up to 1.9 eV, or 30% of an ionisation energy. One-shot gaps are wider than self-consistent ones by 10% in TiO2, 32% in CeO2, and within 5% of them in our other compounds that had both."], "members": [{"member": "HfO2", "note": "A film that we count as having left this phase is 0.14 J/m² lower in r²SCAN+rVV10. Any faces with which it leaves its phase are passed over, so its faces needn't be those that it has at other thicknesses. The bare film that its change counts from is only metastable, 0.30 J/m² over one that has left the phase, in r²SCAN+rVV10.", "r²SCAN+rVV10": 4.35, "one-shot HSE06": 5.4, "HSE06": 5.25}, {"member": "ZrO2", "note": "The bare film that its change counts from is only metastable, 0.11 J/m² over one that has left the phase, in r²SCAN+rVV10.", "r²SCAN+rVV10": 3.96, "one-shot HSE06": 5.13, "HSE06": 5.03}, {"member": "Hf0.5Zr0.5O2", "note": "A film that we count as having left this phase is 0.07 J/m² lower in r²SCAN+rVV10.", "r²SCAN+rVV10": 4.14, "one-shot HSE06": 5.31, "HSE06": 5.21}], "agreement": {"margin": 0.05, "all methods": {"on_each_member's_sign": {"agree": 3, "disagree": 0}, "on_each_pair's_order": {"agree": 2, "disagree": 0, "too_close_to_tell": 1}}, "one-shot HSE06 against r²SCAN+rVV10": {"on_each_member's_sign": {"agree": 3, "disagree": 0}, "on_each_pair's_order": {"agree": 3, "disagree": 0}, "mean_difference": 1.13, "mean_absolute_difference_as_percent_of_the_mean_size": 27.2, "mean_absolute_difference_in_changes_between_members_as_percent_of_their_mean_size": 30.8}, "HSE06 against r²SCAN+rVV10": {"on_each_member's_sign": {"agree": 3, "disagree": 0}, "on_each_pair's_order": {"agree": 2, "disagree": 0, "too_close_to_tell": 1}, "mean_difference": 1.01, "mean_absolute_difference_as_percent_of_the_mean_size": 24.4, "mean_absolute_difference_in_changes_between_members_as_percent_of_their_mean_size": 43.6}}}, {"quantity": "the crystal's ionisation energy through the film's faces, as their mean, in eV", "methods_and_checks": ["Single points, in VASP unless another code is named, on r²SCAN+rVV10 structures that the learned potential PET-MAD searched, at 0 K with static nuclei. One-shot HSE06 is HSE06's energy and levels on r²SCAN+rVV10's orbitals, without self-consistency. The crystals' ionisation energies in HSE06, one-shot or self-consistent, against 9 from photoemission on oxides and GaN: 7% off on average (our mark is 10%), and 3 are too large in size; the changes between them are 71% off (mark 50%), and 24 of 27 go the right way. This missed our marks. A search with twice the effort, from another seed, found a lower form, by over 0.02 J/m², in 3 of 34 films with an ending or moved ions that keep their phase. The largest gain was 0.09 J/m², or 8% of their mean surface energy. The records give the forms so found, but a film with no such start may have missed as much. With hydrogen on the faces, the levels depend on which of several nearly tied arrangements is lowest. In 33 of our first 94 watered films with several forms, those within 0.1 eV of each other differed by over 0.5 eV in the vacuum's step, and by up to 1.9 eV, or 30% of an ionisation energy. One-shot gaps are wider than self-consistent ones by 10% in TiO2, 32% in CeO2, and within 5% of them in our other compounds that had both."], "members": [{"member": "HfO2", "note": "A film that we count as having left this phase is 0.14 J/m² lower in r²SCAN+rVV10. Any faces with which it leaves its phase are passed over, so its faces needn't be those that it has at other thicknesses. The bare film that its change counts from is only metastable, 0.30 J/m² over one that has left the phase, in r²SCAN+rVV10.", "r²SCAN+rVV10": 6.52, "one-shot HSE06": 7.23, "HSE06": 7.16}, {"member": "ZrO2", "note": "The bare film that its change counts from is only metastable, 0.11 J/m² over one that has left the phase, in r²SCAN+rVV10.", "r²SCAN+rVV10": 6.54, "one-shot HSE06": 7.26, "HSE06": 7.17}, {"member": "Hf0.5Zr0.5O2", "note": "A film that we count as having left this phase is 0.07 J/m² lower in r²SCAN+rVV10.", "r²SCAN+rVV10": 6.59, "one-shot HSE06": 7.3, "HSE06": 7.21}], "agreement": {"margin": 0.05, "all methods": {"on_each_member's_sign": {"agree": 3, "disagree": 0}, "on_each_pair's_order": {"agree": 0, "disagree": 0, "too_close_to_tell": 3}}, "one-shot HSE06 against r²SCAN+rVV10": {"on_each_member's_sign": {"agree": 3, "disagree": 0}, "on_each_pair's_order": {"agree": 1, "disagree": 0, "too_close_to_tell": 2}, "mean_difference": 0.713, "mean_absolute_difference_as_percent_of_the_mean_size": 10.9, "mean_absolute_difference_in_changes_between_members_as_percent_of_their_mean_size": null}, "HSE06 against r²SCAN+rVV10": {"on_each_member's_sign": {"agree": 3, "disagree": 0}, "on_each_pair's_order": {"agree": 0, "disagree": 0, "too_close_to_tell": 3}, "mean_difference": 0.63, "mean_absolute_difference_as_percent_of_the_mean_size": 9.6, "mean_absolute_difference_in_changes_between_members_as_percent_of_their_mean_size": null}}}, {"quantity": "the energy of the change from the bare film, against free NH3 and H2O at 0 K, in eV for each (O replaced by NH)", "methods_and_checks": ["Single points, in VASP unless another code is named, on r²SCAN+rVV10 structures that the learned potential PET-MAD searched, at 0 K with static nuclei. One-shot HSE06 is HSE06's energy and levels on r²SCAN+rVV10's orbitals, without self-consistency. It hasn't been checked against measurements. A search with twice the effort, from another seed, found a lower form, by over 0.02 J/m², in 3 of 34 films with an ending or moved ions that keep their phase. The largest gain was 0.09 J/m², or 8% of their mean surface energy. The records give the forms so found, but a film with no such start may have missed as much."], "members": [{"member": "HfO2", "note": "A film that we count as having left this phase is 0.14 J/m² lower in r²SCAN+rVV10. Any faces with which it leaves its phase are passed over, so its faces needn't be those that it has at other thicknesses. The bare film that its change counts from is only metastable, 0.30 J/m² over one that has left the phase, in r²SCAN+rVV10.", "r²SCAN+rVV10": 0.739, "r²SCAN": 0.747, "PBEsol": 0.591, "LDA": 0.704, "one-shot HSE06": 0.607, "HSE06": 0.607}, {"member": "ZrO2", "note": "The bare film that its change counts from is only metastable, 0.11 J/m² over one that has left the phase, in r²SCAN+rVV10.", "r²SCAN+rVV10": 0.916, "r²SCAN": 0.969, "PBEsol": 0.774, "LDA": 0.747, "one-shot HSE06": 0.874, "HSE06": 0.872}], "agreement": {"margin": 0.03, "all methods": {"on_each_member's_sign": {"agree": 2, "disagree": 0}, "on_each_pair's_order": {"agree": 1, "disagree": 0}}, "r²SCAN against r²SCAN+rVV10": {"on_each_member's_sign": {"agree": 2, "disagree": 0}, "on_each_pair's_order": {"agree": 1, "disagree": 0}, "mean_difference": 0.0305, "mean_absolute_difference_as_percent_of_the_mean_size": 3.7, "mean_absolute_difference_in_changes_between_members_as_percent_of_their_mean_size": 25.4}, "PBEsol against r²SCAN+rVV10": {"on_each_member's_sign": {"agree": 2, "disagree": 0}, "on_each_pair's_order": {"agree": 1, "disagree": 0}, "mean_difference": -0.145, "mean_absolute_difference_as_percent_of_the_mean_size": 17.5, "mean_absolute_difference_in_changes_between_members_as_percent_of_their_mean_size": 3.4}, "LDA against r²SCAN+rVV10": {"on_each_member's_sign": {"agree": 2, "disagree": 0}, "on_each_pair's_order": {"agree": 1, "disagree": 0}, "mean_difference": -0.102, "mean_absolute_difference_as_percent_of_the_mean_size": 12.3, "mean_absolute_difference_in_changes_between_members_as_percent_of_their_mean_size": 75.7}, "one-shot HSE06 against r²SCAN+rVV10": {"on_each_member's_sign": {"agree": 2, "disagree": 0}, "on_each_pair's_order": {"agree": 1, "disagree": 0}, "mean_difference": -0.087, "mean_absolute_difference_as_percent_of_the_mean_size": 10.5, "mean_absolute_difference_in_changes_between_members_as_percent_of_their_mean_size": 50.8}, "HSE06 against r²SCAN+rVV10": {"on_each_member's_sign": {"agree": 2, "disagree": 0}, "on_each_pair's_order": {"agree": 1, "disagree": 0}, "mean_difference": -0.088, "mean_absolute_difference_as_percent_of_the_mean_size": 10.6, "mean_absolute_difference_in_changes_between_members_as_percent_of_their_mean_size": 49.7}}}, {"quantity": "the mean surface stress, in N/m", "methods_and_checks": ["Single points, in VASP unless another code is named, on r²SCAN+rVV10 structures that the learned potential PET-MAD searched, at 0 K with static nuclei. One-shot HSE06 is HSE06's energy and levels on r²SCAN+rVV10's orbitals, without self-consistency. It hasn't been checked against measurements. A search with twice the effort, from another seed, found a lower form, by over 0.02 J/m², in 3 of 34 films with an ending or moved ions that keep their phase. The largest gain was 0.09 J/m², or 8% of their mean surface energy. The records give the forms so found, but a film with no such start may have missed as much."], "members": [{"member": "HfO2", "note": "A film that we count as having left this phase is 0.14 J/m² lower in r²SCAN+rVV10. Any faces with which it leaves its phase are passed over, so its faces needn't be those that it has at other thicknesses. The bare film that its change counts from is only metastable, 0.30 J/m² over one that has left the phase, in r²SCAN+rVV10.", "r²SCAN+rVV10": 2.77}, {"member": "ZrO2", "note": "The bare film that its change counts from is only metastable, 0.11 J/m² over one that has left the phase, in r²SCAN+rVV10.", "r²SCAN+rVV10": 2.54}, {"member": "Hf0.5Zr0.5O2", "note": "A film that we count as having left this phase is 0.07 J/m² lower in r²SCAN+rVV10.", "r²SCAN+rVV10": 2.52}]}]}